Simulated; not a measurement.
{"formula": "YPSe3S", "space_group": "P-1", "property": "large polarons", "method": {"name": "r²SCAN+rVV10, by Fröhlich's model and Feynman's solution of it, from the band masses, the Born charges and the vibrations at Γ, with the response to a field in r²SCAN", "program": "dft", "known_error": "In our tests on six simple semiconductors and halides, the electrons' coupling lay within 20% of the value that follows from measurements in five (listed by Devreese, arXiv:cond-mat/0004497) and was half of it in CuCl (whose measured phonon we took from memory), and holes, edges of d or f bands and compounds of Pb, Bi or Po weren't tested."}, "notes": ["Spin–orbit coupling is left out. Where an edge is made of the levels of Se, other than s levels, it can change that carrier's mass severalfold, and the other values change with the mass.", "Masses are in electron masses, at the polar phonons' energy from each band edge, and α is the Fröhlich coupling. The model leaves out short-range forces, which can trap a carrier whatever its α.", "Here k is in the reciprocal vectors of the cell that is given.", "The remaining notes are on the crystal's structure and ground state.", "The gap in r²SCAN+rVV10 is typically 20 to 30% too narrow, by our tests."], "caution": "The crystal's structure or ground state is in some doubt; see the notes after the results.", "values": {"electron_frohlich_coupling": 1.16, "electron_polaron_binding_meV": 31, "electron_polaron_mass_m_e": 0.94, "hole_frohlich_coupling": 1.52, "hole_polaron_binding_meV": 42, "hole_polaron_mass_m_e": 1.6, "mean_longitudinal_polar_phonon_meV": 26}, "structure": {"cell": {"a": 6.612, "b": 6.849, "c": 7.009, "alpha": 83.98, "beta": 87.41, "gamma": 83.88}, "sites": [["Y", "2i", 0.2085, 0.2059, 0.0681], ["P", "2i", 0.3083, 0.7673, 0.7967], ["Se", "2i", 0.0928, 0.0353, 0.7312], ["Se", "2i", 0.1133, 0.532, 0.7531], ["Se", "2i", 0.3833, 0.7647, 0.104], ["S", "2i", 0.438, 0.2462, 0.3716]], "relaxed_in": "r²SCAN+rVV10", "starting_structure": "a calculated one from the Open Quantum Materials Database"}, "ground_state": {"method": "r²SCAN+rVV10", "program": "dft", "energy_above_hull_meV_per_atom": 11, "magnetic_order": "none"}, "notes_on_the_results": {"notes": ["ε∞ is 5.75 and ε₀ is 8.69, and 1/ε∞ − 1/ε₀, as a mean over directions, is 0.0560. The longitudinal polar modes that screen most lie between 11 and 56 meV. One mean stands for them only roughly.", "Electrons, at a point near k = (0.07, 0.01, 0.3): the conductivity mass is 0.74, and α uses ⟨√m⟩² = 0.80. Summed over the polar modes, α is 1.16, and with a mean phonon of 26 meV the length √(ħ/2mω) is 13.5 Å. The polaron is bound by 30.7 meV, and its mass is 0.94. With the band's anisotropy, the coupling is taken to add to the polaron's mass as α = 1.32 would in a round band. By direction and band, the masses run from about 0.51 to 2.0 or more, so one mass stands for them only roughly.", "Holes, at a point near k = (−0.26, 0.04, 0.11): the conductivity mass is 1.2, and α uses ⟨√m⟩² = 1.3. Summed over the polar modes, α is 1.52, and with a mean phonon of 27 meV the length √(ħ/2mω) is 10.4 Å. The polaron is bound by 41.5 meV, and its mass is 1.6. With the band's anisotropy, the coupling is taken to add to the polaron's mass as α = 1.78 would in a round band. By direction and band, the masses run from about 0.77 to 4.3 or more, so one mass stands for them only roughly. Another valley at the zone-boundary point k = (0, 0, 0.5), 0.07 eV further from the gap, is left out.", "The remaining notes are on the crystal's structure and ground state.", "Another structure of this formula, one from OQMD in space group P-1 too but with its atoms arranged differently, lies 10 meV per atom below the crystal."]}, "run_times": {"this_property": ["r²SCAN+rVV10 finite-difference Γ-point phonons with their ground state (12 atoms, 48 k-points): 2.7 min on 16 vCPUs (Intel Xeon).", "r²SCAN DFPT permittivity and Born charges with their ground state (12 atoms, 48 k-points, further k-points of its own for the field's response): 55 s on 16 vCPUs (Intel Xeon).", "r²SCAN+rVV10 single point with band energies, 2 runs (12 atoms, 36 k-points, bands at 393 k-points): 28 to 41 s each on 16 vCPUs.", "r²SCAN+rVV10 single point with band energies, 5 runs (12 atoms, 36 k-points): from 11 s (bands at 1 k-point) to 16 s (bands at 7 k-points) on 4 vCPUs (Intel Xeon), summing to 67 s.", "Together these used 80 vCPU-minutes."]}}